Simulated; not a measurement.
{"formula": "LiSrPuCl6", "space_group": "P-31c", "property": "magnetic ground state among collinear orders", "method": {"name": "r²SCAN+rVV10", "program": "dft", "known_error": "On compounds of Ce, Yb and the actinides in our tests, it told rightly whether a magnet has a net moment or is an antiferromagnet in 29 of 41, and gave moments to 30 of 43 that have no magnetic order."}, "notes": ["The moments are spins alone, and a site's is that within a sphere whose radius is about 0.4 of its atom's shortest bond.", "The values with spin–orbit coupling rest on a further run, with no atom moved and the spins started along c. All the others leave it out. A small change in an actinide's spin doesn't show that the coupling matters little.", "A partly filled 5f shell has several states in r²SCAN, and a calculation can end in one that is up to 0.1 eV per atom above the lowest, with another gap and another ranking of the magnetic orders.", "The moments on plutonium are the spins alone, without the orbital moment, which opposes the spin and is usually as large or larger. The real moments on plutonium, and their order, may be quite different, or they may vanish. With five 5f electrons plutonium's real moment is about 1 μB at most, and with six it is zero, so a larger spin here doesn't mean a larger real moment.", "r²SCAN puts the filled 5f levels of plutonium too high and the empty ones too low, so the real gap may be much wider than r²SCAN's, as it was by 1.5 to 2 eV in our tests of three dioxides.", "With spin–orbit coupling a gap in r²SCAN+rVV10 is usually too narrow, so it needn't be nearer the real one than the gap without."], "caution": "Some of these results are doubtful; see the notes after them.", "structure": {"cell": {"a": 6.758, "c": 12.477}, "sites": [["Li", "2c", "1/3", "2/3", 0.25], ["Sr", "2b", 0, 0, 0], ["Pu", "2d", "2/3", "1/3", 0.25], ["Cl", "12i", 0.0175, 0.3614, 0.1312]], "relaxed_in": "r²SCAN+rVV10", "starting_structure": "a calculated one from the Alexandria database"}, "values": {"magnetic_order": "ferromagnetic", "kind_of_order_is_decided_in_this_method": false, "net_moment_μB_per_formula_unit": 5.0, "magnetisation_T": 0.24, "site_moments_μB": {"Pu": 4.71}, "with_spin_orbit": {"sizes_of_spin_moments_μB": {"Pu": 4.54}, "net_spin_moment_μB_per_formula_unit": 4.86}, "without_it_on_the_same_k_points": {"sizes_of_spin_moments_μB": {"Pu": 4.71}, "net_spin_moment_μB_per_formula_unit": 5.0}, "list_of_orders_from_another_structure_or_filling": [{"order": "parallel spins", "energy_meV_per_magnetic_atom": 0}, {"order": "spins opposed in none of the Pu–Pu pairs at 6.74 Å and all at 7.34 Å", "energy_meV_per_magnetic_atom": 0.0}, {"order": "spins opposed in all of the Pu–Pu pairs at 6.74 Å and none at 7.34 Å", "energy_meV_per_magnetic_atom": 0.1}, {"order": "spins opposed in half of the Pu–Pu pairs at 6.74 Å and none at 7.34 Å", "energy_meV_per_magnetic_atom": 0.1}]}, "ground_state": {"method": "r²SCAN+rVV10", "program": "dft", "energy_above_hull_meV_per_atom": 59}, "notes_on_the_results": {"notes": ["By their coarse meshes of k-points, the list's energies can be several meV off.", "The runs in the list of orders had another structure, spin state or filling of the orbitals than the ground state, so their energies don't measure the coupling of its spins.", "The lowest orders that were compared lie within 1 meV per magnetic atom of each other, so in this method the crystal would order only below about 10 K, if at all, unless other pairs of spins couple more strongly.", "The magnetic order is undecided, since the lowest states are too close to rank with confidence. One of them has opposed spins and no net moment, and the values are for another.", "This is the lowest state found from 14 collinear starts. The list's distances and energies, per Pu, are from rougher runs with fewer k-points, on one structure close to the final one. With the two compared states relaxed and with the full k-points, the best other state lies within 0.1 meV per Pu of it. The list leaves out further states, from +0.3 up.", "Parallel spins gain 290 meV per Pu on leaving the crystal's symmetry, under which the electrons share a degenerate level's orbitals equally. That comes from filling some of those orbitals rather than others, together with the distortion, and mostly from the filling if the atoms hardly move.", "Spin–orbit coupling, which the search of orders leaves out, splits an f shell's levels by itself, so the real crystal may gain nothing by distorting.", "A distortion to a lower symmetry strains the crystal by up to 0.5% and shifts atoms by up to 0.01 Å, which is averaged out in the structure that is given. Before that averaging, Pu has 6 Cl (2 at 2.71, 2 at 2.72 and 2 at 2.74 Å)."]}}